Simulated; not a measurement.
{"formula": "TaRhGe", "space_group": "Pnma", "property": "dilute substitutional solute", "of": {"solute": "B", "on_the_site_of": "Ge"}, "method": {"name": "r²SCAN supercell, relaxed in a fixed cell and corrected for its strain", "program": "dft", "known_error": "In pure non-magnetic metals, plain r²SCAN missed 22 measured heats of solution by 0.13 eV on average and up to 0.5, 32 changes of volume by 0.6 Å³ and up to 3.8, with transition metals' the worst, and 18 bindings with a vacancy by 0.07 eV and up to 0.2, and all three heats at saturation were 0.3 to 0.7 eV too high; no compound was checked."}, "notes": ["One atom of B took the place of one of Ge in a supercell of 48 atoms that repeats every 9.8 Å, and the atoms were relaxed in the fixed cell.", "The values leave out spin–orbit coupling.", "The remaining notes are on the crystal's structure and ground state.", "A real form can lie above another if it is made at high pressure or temperature. DFT can also misrank two forms, as r²SCAN puts rutile above anatase, and hcp Co above bcc."], "values": {"replaces": "Ge", "heat_of_solution_from_its_element_eV": -0.44, "chemical_potential_of_the_replaced_atom_for_that_heat_from_its_element_eV": -0.69, "heat_of_solution_at_saturation_eV": 0.9, "change_of_volume_Å3_per_solute_atom": -7.7}, "structure": {"cell": {"a": 6.432, "b": 3.827, "c": 7.426}, "sites": [["Ta", "4c", 0.0279, 0.25, 0.1777], ["Rh", "4c", 0.1436, 0.25, 0.5632], ["Ge", "4c", 0.26, 0.25, 0.8759]], "relaxed_in": "r²SCAN", "starting_structure": "a calculated one from the Materials Project"}, "ground_state": {"method": "r²SCAN", "program": "dft", "energy_above_hull_meV_per_atom": 27, "magnetic_order": "none"}, "notes_on_the_results": {"notes": ["Its heat of solution on Ge is −0.44 eV, counted from α-rhombohedral B (space group R-3m), so dissolving it gives off heat. That is for the growth of the host that favours the solute most, with a chemical potential, counted from the element at 0 K, of −0.69 eV for Ge, in equilibrium with solid Ta₅Ge₃ from our own calculations and solid TaRh₂ from our own calculations. At saturation the heat on Ge is 0.90 eV, with chemical potentials, counted from the elements at 0 K, of −1.12 eV for B and −0.47 eV for Ge, in equilibrium with solid RhGe from the Materials Project, solid TaB from the Materials Project and solid TaRh₃ from the Materials Project. The higher the heat at saturation, the less dissolves there. The other elements' sites weren't calculated, and may be cheaper.", "Relaxing moves the nearest atoms: 4 Rh by 0.06 to 0.17 Å inwards; 5 Ta by 0.16 Å inwards on average. The B ends 0.03 Å off the site, and as nearest neighbours has 4 Rh at 2.28 to 2.47 Å and 5 Ta at 2.51 to 2.64 Å. By the cell's stress and the host's bulk modulus, each atom of B would shrink the crystal by 7.7 Å³, or 51% of a mean atom's volume. For the fixed cell's strain, 0.04 eV has been taken off its energy there. This state has no moments, and no run started with one on the solute.", "No site between the atoms was calculated, and B usually prefers one in a metal. The cell was relaxed again after the B had been pushed 0.3 Å off its place, so that no symmetry could hold it. That gained no more than 0.02 eV. A lower form may still have been missed. Zero-point motion and the entropy of vibrations are left out.", "The remaining notes are on the crystal's structure and ground state.", "The crystal lies 27 meV per atom above another structure of this formula, one built by analogy with a form of TaRhSn, in space group F-43m."]}, "run_times": {"this_property": ["Choice of a supercell: 2 s on 16 vCPUs (AMD EPYC).", "r²SCAN single point, 5 runs: from 11 s (12 atoms, 864 k-points) to 2.6 min (48 atoms, 3×3×3 k-mesh, spin-polarised) on 16 vCPUs, summing to 5.8 min.", "r²SCAN relaxation in a fixed cell, 3 runs (48 atoms, 3×3×3 k-mesh): from 38 s (5 steps) to 60 s (7 steps) on 16 vCPUs (AMD EPYC), summing to 2.4 min.", "Together these used 2.2 vCPU-hours.", "Its runs, timed or not, include those on the perfect crystal, but not any shared ones behind its elements' energies and its competing phases."]}}